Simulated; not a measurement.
{"formula": "HoSnGe", "space_group": "Cmcm", "property": "Mössbauer parameters", "of": {"nucleus": "119Sn"}, "method": {"name": "r²SCAN", "program": "our DFT code", "known_error": "In our tests its isomer shifts missed 27 measured ones by 0.12 mm/s on average, and its splittings were typically a quarter off, and too large for tin(II)."}, "notes": ["The parameters are for atoms at rest. Velocities are for the γ ray of 23.87 keV. The splitting has the sign of eQVzz, for the excited level's tabulated quadrupole moment Q of −132 mb (Stone, IAEA, INDC(NDS)-0833, 2021).", "The isomer shift is against CaSnO₃ or SnO₂, from the density at the nucleus by a straight line that is fitted to the measured shifts of 27 sites. How well it ranks similar crystals hasn't been tested. Any hyperfine field from the 4f moments of Ho is left out.", "Spin–orbit coupling is left out, which can move the gradients at and beside Sn. In our tests it moved some heavy elements' by next to nothing, and Bi's in Bi₂Se₃ by over half.", "The remaining notes are on the crystal's structure and ground state.", "Ho is calculated as trivalent, with its 4f electrons held in the core, so their moment and levels are left out. Its PAW file is pslibrary's, regenerated with an added f projector that was set by agreement with VASP.", "The ground state's values with spin–orbit coupling are our DFT code's without it, plus the changes that VASP finds in r²SCAN, since our DFT code can't add it with our PAW files that hold 4f electrons in the core."], "values": {"sites": {"Sn": {"isomer_shift_mm_per_s": 2.07, "quadrupole_splitting_mm_per_s": 1.43, "Vzz_1e21_V_per_m2": -17.2, "asymmetry": 0.14, "Vzz_axis": "along b"}}}, "structure": {"cell": {"a": 4.231, "b": 16.469, "c": 4.017}, "sites": [["Ho", "4c", 0, 0.0954, 0.25], ["Sn", "4c", 0, 0.7441, 0.25], ["Ge", "4c", 0, 0.449, 0.25]], "relaxed_in": "r²SCAN", "starting_structure": "a calculated one from the Materials Project"}, "ground_state": {"method": "r²SCAN", "program": "our DFT code", "energy_above_hull_meV_per_atom": 0, "magnetic_order_without_4f_moments": "none"}, "notes_on_the_results": {"notes": ["By Löwdin's projections, Sn's valence shell holds 1.37 s and 2.70 p electrons, of which the p orbital along the axis of Vzz holds 1.08 electrons, and the two across it 0.81 each on average. These counts move charge from anions to cations, so they compare only between sites with like neighbours, and to about 0.03 electron. In our tests such counts followed large changes of a gradient, but not always those of about 10%. In a few test crystals an s electron was worth about +3.6 mm/s of shift, and a p electron −0.4."]}, "run_times": {"this_property": ["Our DFT code, r²SCAN single point with electric field gradients, 2 runs (6 atoms): 8 s (1,404 k-points) and 15 s (2,750 k-points) on 16 vCPUs (AMD EPYC).", "Our DFT code, r²SCAN single point (6 atoms, 576 k-points): 19 s on 4 vCPUs (AMD EPYC).", "Together these used 7.4 vCPU-minutes."]}}